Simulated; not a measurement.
{"subject": "A step of wet etching: the Si–O bond of Si(OH)₂–O in the ring Si(OH)₂O(Si(OH)₂O)₃, attacked in water by OH⁻, with 3 further water molecules", "context": "The cluster is a free molecule that stands for one site of SiO₂, with no lattice to hold it. The etchant is met in TMAH, KOH and ammonia baths. Clusters and etchants are crossed systematically, so this needn't be a workable etch, and one step's rate isn't a film's etch rate.", "cluster_smiles": "O[Si]1(O)O[Si](O)(O)O[Si:1](O)(O)[O:2][Si](O)(O)O1", "etchant_smiles": "[OH-:3]", "numbered_atoms": "1 is the centre, 2 leaves it, and 3 or an atom like it attacks. Protons on N, O, S and halogens are free to move, so the names are of the starting forms.", "total_charge": -1, "method": {"search": "A learned potential (OrbMol-v2), with a correction for the solvent that we fitted to DFT, searched at random for the complexes, intermediates and saddles, with protons passing directly or by way of the other molecules. It kept only paths on which the named etchant breaks the named bond, though a water may bind the centre too, and which leave the cluster's other bonds whole. So an attack by another of the molecules, on another bond or on a capping group may be faster. Most of that search ran on a quicker network that we taught to copy the potential, which then refined the lowest. All structures are closed shells, so no path by way of radicals, or of the solid's own electrons and holes, was searched.", "structures_and_vibrations": "B3LYP-D4 in PySCF, in a C-PCM continuum of water with SMD's radii (but at least 2 Å for metals), then converged the lowest candidates, followed each saddle downhill to both its ends by relaxations in short steps, and gave the vibrations, by differences of its forces. Its basis is def2-SVP on H to F, and def2-TZVP on heavier atoms without the main groups' f functions, with diffuse functions on N, chalcogens and halogens. Every structure, vibration and energy here is from DFT or beyond. ", "energies": "Final energies are single points by PySCF, in the def2-TZVPD basis with density fitting, in SMD's continuum of water at 25 °C, with SMD18's radii for Br and I and at least 2 Å for each metal. Elements past Kr have def2's scalar-relativistic core potentials, and there is no other relativity, no spin–orbit coupling and no counterpoise correction. The second continuum is C-PCM, with 1.2 times the van der Waals radii (1.32 Å for H, and at least 2.4 Å for metals) and no surface tensions. The values in a vacuum are on the same structures. There most ions with two or more negative charges don't bind their last electrons, which only the basis holds in. CCSD(T) is a composite estimate of its basis limit in a vacuum, with ωB97M-V's solvation energy added: Hartree–Fock in quadruple zeta, MP2's correlation extrapolated from triple and quadruple zeta (both by PySCF), and Psi4's DLPNO-CCSD(T) less its local MP2 in triple zeta, with its normal cut-offs, but for a tight one on pairs and looser ones on triples. The bases are jun-cc-pV(n+d)Z for H, B to F and Al to Cl, cc-pwCVnZ for the d block, and aug-cc-pwCVnZ less its highest diffuse shell for the heavier p block, with core potentials from Cu on. The d block's outer cores and the heavier p block's d shells are correlated, and other cores are frozen. On 14 small reactions of ours, the local approximation was 0.014 eV (0.6% of their mean size) from canonical CCSD(T) on average, and at most 0.04 eV (3%), and bound every complex a little too weakly.", "charges_and_bond_orders": "Charges, Wiberg's bond orders (both in intrinsic atomic orbitals) and frontier levels are ωB97M-V's in SMD. Atoms are numbered by their lines in that point's own structure, and angles are in degrees.", "free_energies": "A free energy adds to each method's energy the zero-point and thermal terms of a rigid rotor and harmonic oscillator, with Grimme's free-rotor entropy for soft modes, at 1 mol/L. Each state is the lowest arrangement that was found for it, with no symmetry number or entropy of conformers, so values are for one bond. Changes of conformer and of hydrogen bonds, the moves of protons away from an intermediate's centre or within the reactants' and products' complexes, and a metal's uptake of water are all taken to be fast.", "barriers_and_rates": "The barrier is the largest rise in free energy along the path, from the separate reactants, their complex, or any intermediate that is reached before that rise's top. B3LYP-D4, with estimated thermal terms, judges which minima off the path are so reached. But where such a minimum seemed deep enough to raise the barrier, and its way in lay within about 30 kJ/mol of that top, ωB97M-V at 25 °C settles it for all methods. Every method's barrier is along the path that is lowest by ωB97M-V, which needn't be its own lowest. Rates are Eyring's, with no tunnelling or recrossing. The continuum is that of pure water at 25 °C at every temperature, which is a rough stand-in for a hot or concentrated bath, and its own entropy is counted in the energy. Bringing molecules together costs a gas's entropy here, so a barrier from the separate reactants probably grows too fast with temperature, by roughly 15 kJ/mol in 100 K, and these rates give no reliable activation energy."}, "known_errors": "These calculations missed their check against measurements, in every method. On 31 measured rates of molecules in water, ωB97M-V's barriers are 13 kJ/mol (17%) off on average, which is over a hundredfold in rate. It orders 49 of 53 clearly different pairs of molecules' rates rightly, but its differences are about as far off as the measured ones are large. Against 19 etch rates of Si, Ge and their compounds, each taken as one site's barrier, it's 27 kJ/mol (30%) off, and orders only 16 of 21 clear pairs rightly, so it doesn't predict selectivities. Its 22 activation energies are 30 kJ/mol (51%) too low on average. No molecule tested an oxidation, fluoride's attack on Si, or any bond of Si or Ge but Si–O, and nothing tested HfO₂, ZrO₂, a low-k film or any III–V compound but AlN. For Si–O bonds, ωB97M-V's barriers are 13 kJ/mol (19%) too high on average for four methylsiloxanes with H₃O⁺ and OH⁻, but 30 (30%) too low against six etch rates of silica. Water's own path also runs in such a bath, so a barrier above water's doesn't mean that this etchant slows the step. In our own tests, three new searches in place of the one, with an earlier and less thorough way of following them up, moved 102 barriers by 4 kJ/mol (6%) on average, 13 of them by over 10, and by at most 26. Converging and vibrating the structures again in a triple-zeta basis on every atom moved 21 smaller cases' barriers by 1.2 kJ/mol (1.4%) on average, and by at most 4. The forces leave out the grid's response. Adding it, on a finer grid, moved 34 structures' free energies by 0.3 kJ/mol on average (0.4% of a typical barrier), and by at most 3.", "separate_reactants": {"about": "The zero of every level is the cluster alone at 1 mol/L, and the etchant together with its waters at 1 mol/L, each in the continuum.", "cluster": {"centre": "Si9", "centre's_charge": 1.97, "centre's_neighbours": [{"atoms": "Si9–O12", "group": "O(Si), which leaves", "length_ang": 1.638, "bond_order": 0.69, "charge": -1.02, "hydrogen_bonds_accepted": 0}, {"atoms": "Si9–O8", "group": "O(Si)", "length_ang": 1.635, "bond_order": 0.7, "charge": -1.02, "hydrogen_bonds_accepted": 0, "angle_from_the_leaving_atom": 107}, {"atoms": "Si9–O10", "group": "OH", "length_ang": 1.62, "bond_order": 0.79, "charge": -0.9, "hydrogen_bonds_accepted": 0, "angle_from_the_leaving_atom": 112}, {"atoms": "Si9–O11", "group": "OH", "length_ang": 1.625, "bond_order": 0.77, "charge": -0.91, "hydrogen_bonds_accepted": 0, "angle_from_the_leaving_atom": 111}], "highest_filled_eV": -11.429, "lowest_empty_eV": 0.392}, "etchant_with_its_waters": {"molecules": "OH⁻ + 3 H₂O", "highest_filled_eV": -9.85}}, "mechanism": "associative: the centre takes a new group, and the bond breaks afterwards", "lowest_path_found": [{"point": "the reactants' complex", "molecules": "Si₄H₇O₁₂⁻ + 4 H₂O", "free_energy_at_25_C_kJ_per_mol": {"ωB97M-V": -50.5, "PBE0-D3(BJ)": -55.8, "r²SCAN-D4": -59.0, "LC-ωPBE-D3(BJ)": -46.8, "ωB97M-V in C-PCM": -57.7}, "energy_without_thermal_terms_by_ωB97M-V_kJ_per_mol": -131.4, "centre": "Si9", "centre's_charge": 1.96, "centre's_neighbours": [{"atoms": "Si9–O12", "group": "O(Si), which leaves", "length_ang": 1.629, "bond_order": 0.7, "charge": -1.02, "hydrogen_bonds_accepted": 0}, {"atoms": "Si9–O8", "group": "O(Si)", "length_ang": 1.621, "bond_order": 0.72, "charge": -1.02, "hydrogen_bonds_accepted": 0, "angle_from_the_leaving_atom": 109}, {"atoms": "Si9–O10", "group": "OH", "length_ang": 1.634, "bond_order": 0.76, "charge": -0.91, "hydrogen_bonds_accepted": 0, "angle_from_the_leaving_atom": 111}, {"atoms": "Si9–O11", "group": "OH", "length_ang": 1.623, "bond_order": 0.79, "charge": -0.94, "hydrogen_bonds_accepted": 0, "angle_from_the_leaving_atom": 110}]}, {"point": "saddle 1", "what": "Between the two ends of its descents, Si9–O17 forms and H21 moves from O17 to O1.", "unstable_mode_per_cm": "764i", "that_mode_mostly_changes": ["O17–H21", "O1–H21"], "free_energy_at_25_C_kJ_per_mol": {"ωB97M-V": -5.9, "PBE0-D3(BJ)": -6.8, "r²SCAN-D4": -15.9, "LC-ωPBE-D3(BJ)": -1.7, "ωB97M-V in C-PCM": -12.1}, "energy_without_thermal_terms_by_ωB97M-V_kJ_per_mol": -92.9, "centre": "Si9", "centre's_charge": 1.88, "centre's_neighbours": [{"atoms": "Si9–O12", "group": "O(Si), which leaves", "length_ang": 1.671, "bond_order": 0.64, "charge": -1.02, "hydrogen_bonds_accepted": 0}, {"atoms": "Si9–O8", "group": "O(Si)", "length_ang": 1.671, "bond_order": 0.65, "charge": -1.02, "hydrogen_bonds_accepted": 0, "angle_from_the_leaving_atom": 116}, {"atoms": "Si9–O10", "group": "OH", "length_ang": 1.676, "bond_order": 0.72, "charge": -0.91, "hydrogen_bonds_accepted": 0, "angle_from_the_leaving_atom": 120}, {"atoms": "Si9–O11", "group": "OH", "length_ang": 1.76, "bond_order": 0.56, "charge": -0.89, "hydrogen_bonds_accepted": 1, "angle_from_the_leaving_atom": 95}, {"atoms": "Si9–O17", "group": "OH", "length_ang": 1.862, "bond_order": 0.46, "charge": -0.81, "hydrogen_bonds_accepted": 1, "angle_from_the_leaving_atom": 88}], "other_changing_bonds": [{"atoms": "O1–H21", "length_ang": 1.203, "bond_order": 0.43}, {"atoms": "O17–H21", "length_ang": 1.223, "bond_order": 0.41}]}, {"point": "intermediate 1", "what": "an adduct", "molecules": "Si₄H₉O₁₃⁻ + 3 H₂O", "free_energy_at_25_C_kJ_per_mol": {"ωB97M-V": -13.3, "PBE0-D3(BJ)": -11.7, "r²SCAN-D4": -18.5, "LC-ωPBE-D3(BJ)": -7.5, "ωB97M-V in C-PCM": -20.9}, "energy_without_thermal_terms_by_ωB97M-V_kJ_per_mol": -110.2, "centre": "Si9", "centre's_charge": 1.87, "centre's_neighbours": [{"atoms": "Si9–O12", "group": "O(Si), which leaves", "length_ang": 1.674, "bond_order": 0.64, "charge": -1.02, "hydrogen_bonds_accepted": 0}, {"atoms": "Si9–O8", "group": "O(Si)", "length_ang": 1.678, "bond_order": 0.64, "charge": -1.02, "hydrogen_bonds_accepted": 0, "angle_from_the_leaving_atom": 118}, {"atoms": "Si9–O10", "group": "OH", "length_ang": 1.771, "bond_order": 0.55, "charge": -0.89, "hydrogen_bonds_accepted": 1, "angle_from_the_leaving_atom": 94}, {"atoms": "Si9–O11", "group": "OH", "length_ang": 1.682, "bond_order": 0.72, "charge": -0.91, "hydrogen_bonds_accepted": 0, "angle_from_the_leaving_atom": 120}, {"atoms": "Si9–O17", "group": "OH", "length_ang": 1.828, "bond_order": 0.5, "charge": -0.84, "hydrogen_bonds_accepted": 2, "angle_from_the_leaving_atom": 88}]}, {"point": "saddle 2", "what": "Between the two ends of its descents, Si9–O12 breaks.", "unstable_mode_per_cm": "190i", "that_mode_mostly_changes": ["Si9–O12"], "free_energy_at_25_C_kJ_per_mol": {"ωB97M-V": 0.6, "PBE0-D3(BJ)": 4.3, "r²SCAN-D4": -2.9, "LC-ωPBE-D3(BJ)": 9.6, "ωB97M-V in C-PCM": -9.0}, "energy_without_thermal_terms_by_ωB97M-V_kJ_per_mol": -91.1, "centre": "Si9", "centre's_charge": 1.9, "centre's_neighbours": [{"atoms": "Si9–O12", "group": "O(Si), which leaves", "length_ang": 2.275, "bond_order": 0.24, "charge": -1.05, "hydrogen_bonds_accepted": 1}, {"atoms": "Si9–O8", "group": "O(Si)", "length_ang": 1.624, "bond_order": 0.69, "charge": -1.02, "hydrogen_bonds_accepted": 0, "angle_from_the_leaving_atom": 83}, {"atoms": "Si9–O10", "group": "OH", "length_ang": 1.7, "bond_order": 0.63, "charge": -0.9, "hydrogen_bonds_accepted": 1, "angle_from_the_leaving_atom": 176}, {"atoms": "Si9–O11", "group": "OH", "length_ang": 1.655, "bond_order": 0.72, "charge": -0.89, "hydrogen_bonds_accepted": 1, "angle_from_the_leaving_atom": 87}, {"atoms": "Si9–O17", "group": "OH", "length_ang": 1.65, "bond_order": 0.75, "charge": -0.91, "hydrogen_bonds_accepted": 0, "angle_from_the_leaving_atom": 79}]}, {"point": "the products' complex", "molecules": "Si₄H₉O₁₃⁻ + 3 H₂O", "free_energy_at_25_C_kJ_per_mol": {"ωB97M-V": -35.5, "PBE0-D3(BJ)": -42.1, "r²SCAN-D4": -46.3, "LC-ωPBE-D3(BJ)": -32.0, "ωB97M-V in C-PCM": -42.1}, "energy_without_thermal_terms_by_ωB97M-V_kJ_per_mol": -117.5, "centre": "Si9", "centre's_charge": 1.94, "centre's_neighbours": [{"atoms": "Si9–O12", "group": "O(Si), which leaves", "length_ang": 3.498, "bond_order": 0, "charge": -1.06, "hydrogen_bonds_accepted": 2}, {"atoms": "Si9–O8", "group": "O(Si)", "length_ang": 1.631, "bond_order": 0.7, "charge": -1.02, "hydrogen_bonds_accepted": 0}, {"atoms": "Si9–O10", "group": "OH", "length_ang": 1.645, "bond_order": 0.72, "charge": -0.91, "hydrogen_bonds_accepted": 1}, {"atoms": "Si9–O11", "group": "OH", "length_ang": 1.636, "bond_order": 0.76, "charge": -0.91, "hydrogen_bonds_accepted": 0}, {"atoms": "Si9–O17", "group": "OH", "length_ang": 1.62, "bond_order": 0.8, "charge": -0.96, "hydrogen_bonds_accepted": 0}]}], "barrier": {"at_25_C_kJ_per_mol": {"ωB97M-V": 51.1, "PBE0-D3(BJ)": 60.1, "r²SCAN-D4": 56.0, "LC-ωPBE-D3(BJ)": 56.4, "ωB97M-V in C-PCM": 48.7}, "range_over_the_methods_kJ_per_mol": 11.4, "that_range_as_percent_of_ωB97M-V's_barrier": 22, "by_ωB97M-V_it_runs": "from the reactants' complex to saddle 2", "its_parts_by_ωB97M-V_kJ_per_mol": {"energy_in_a_vacuum": 25.8, "the_continuum": 14.6, "zero_point_energy": 5.0, "thermal_enthalpy": -4.2, "minus_T_times_entropy": 9.9}, "the_same_rise_by_the_structures'_B3LYP-D4_kJ_per_mol": 67.5}, "rates": [{"celsius": 25, "barrier_by_ωB97M-V_kJ_per_mol": 51.1, "log10_of_the_rate_per_second_with_1_mol_per_L_of_etchant": {"ωB97M-V": 3.8, "PBE0-D3(BJ)": 2.3, "r²SCAN-D4": 3.0, "LC-ωPBE-D3(BJ)": 2.9, "ωB97M-V in C-PCM": 4.3}, "log10_of_the_dilute_rate_constant_from_the_separate_reactants_by_ωB97M-V_L_per_mol_s": "so high that the reactants' meeting would limit it"}, {"celsius": 80, "barrier_by_ωB97M-V_kJ_per_mol": 52.5, "log10_of_the_rate_per_second_with_1_mol_per_L_of_etchant": {"ωB97M-V": 5.1, "PBE0-D3(BJ)": 3.8, "r²SCAN-D4": 4.4, "LC-ωPBE-D3(BJ)": 4.3, "ωB97M-V in C-PCM": 5.5}}], "net_reaction": {"about": "That bond's reaction with the neutral reagent, between separate molecules in the continuum with no explicit water, each at 1 mol/L but for water, which is pure. Against eight measured equilibria, ωB97M-V's net reactions are 28 kJ/mol (109%) too favourable for the four in which HF replaces a borate's OH, and 6 (47%) off on average for the rest.", "smiles": "O + O[Si]1(O)O[Si](O)(O)O[Si](O)(O)O[Si](O)(O)O1 >> O[Si](O)(O)O[Si](O)(O)O[Si](O)(O)O[Si](O)(O)O", "free_energy_at_25_C_kJ_per_mol": {"ωB97M-V": 18.2, "PBE0-D3(BJ)": 13.9, "r²SCAN-D4": 12.4, "LC-ωPBE-D3(BJ)": 20.3, "CCSD(T)": 18.5, "ωB97M-V in C-PCM": 16.5}, "energy_without_thermal_terms_by_ωB97M-V_kJ_per_mol": -14.0}, "starts_in_the_search": 10937, "series": ["Rings of O and Si(OH)₂, in which what changes is the ring's size", "Si(OH)₂–O in the ring Si(OH)₂O(Si(OH)₂O)₃ with each etchant"], "structures_ang": {"the separate cluster": ["O -1.624 3.190 -0.318", "Si -1.200 1.639 -0.131", "O -2.558 0.746 0.064", "O -0.313 1.378 1.206", "Si 0.744 0.370 1.949", "O 0.744 0.595 3.554", "O 2.270 0.676 1.484", "O 0.301 -1.152 1.548", "Si -0.327 -2.067 0.347", "O 0.066 -3.630 0.513", "O -1.952 -2.040 0.380", "O 0.244 -1.449 -1.058", "Si 0.665 -0.096 -1.854", "O 2.193 0.225 -1.349", "O 0.527 -0.235 -3.463", "O -0.345 1.110 -1.422", "H -0.971 3.853 -0.590", "H -3.277 0.826 -0.582", "H -0.074 0.477 4.060", "H 2.463 0.553 0.531", "H 0.997 -3.896 0.552", "H -2.369 -1.156 0.315", "H 2.697 0.932 -1.783", "H 1.099 -0.848 -3.950"], "the reactants' complex": ["O -0.218 0.223 2.482", "Si 1.098 -0.248 1.739", "O 2.312 -0.787 2.720", "O 1.735 0.943 0.782", "Si 1.317 2.184 -0.189", "O 1.096 3.551 0.665", "O 2.494 2.483 -1.269", "O -0.077 1.782 -0.951", "Si -1.068 0.671 -1.591", "O -1.300 1.132 -3.141", "O -2.502 0.618 -0.833", "O -0.350 -0.790 -1.531", "Si 0.540 -1.941 -0.807", "O 1.916 -2.007 -1.702", "O -0.201 -3.384 -0.850", "O 0.845 -1.534 0.734", "O -0.657 2.820 2.583", "O 2.769 0.377 -2.935", "O -2.328 -3.297 0.781", "O -2.439 -0.660 1.509", "H -1.565 2.959 2.275", "H 2.487 -0.279 3.525", "H 0.448 3.428 1.414", "H 2.656 1.743 -1.915", "H -1.945 0.650 -3.680", "H -2.541 0.154 0.052", "H 2.640 -2.588 -1.423", "H -1.010 -3.448 -0.268", "H -0.520 1.820 2.565", "H 2.167 0.482 -3.688", "H 2.491 -0.464 -2.508", "H -2.399 -2.350 1.066", "H -3.162 -3.485 0.325", "H -1.576 -0.319 1.939", "H -3.153 -0.441 2.125"], "saddle 1": ["O 0.298 -0.759 2.265", "Si 1.601 -0.965 1.351", "O 2.896 -1.203 2.322", "O 1.849 0.354 0.397", "Si 1.012 1.627 -0.220", "O 1.034 2.877 0.828", "O 1.754 2.167 -1.569", "O -0.500 1.142 -0.532", "Si -1.534 -0.140 -0.811", "O -3.198 0.022 -0.938", "O -1.381 0.124 -2.544", "O -0.844 -1.661 -0.844", "Si 0.486 -2.569 -0.959", "O 1.274 -2.332 -2.367", "O 0.144 -4.164 -0.827", "O 1.451 -2.244 0.326", "O -1.749 -0.357 1.026", "O 1.104 0.206 -3.356", "O 0.130 1.786 3.186", "O -2.480 1.983 2.329", "H -0.728 -0.595 1.658", "H 3.764 -1.344 1.916", "H 0.757 2.640 1.746", "H 1.641 1.561 -2.343", "H -3.676 -0.158 -0.115", "H -1.924 -0.476 -3.074", "H 1.293 -1.422 -2.759", "H -0.317 -4.598 -1.559", "H -2.096 0.463 1.452", "H 1.202 0.296 -4.316", "H 0.114 0.217 -3.166", "H 0.490 1.940 4.072", "H 0.239 0.815 2.999", "H -2.529 2.721 1.703", "H -1.578 2.044 2.723"], "intermediate 1": ["O 0.037 -0.299 2.517", "Si 1.504 -0.167 1.811", "O 2.674 -0.632 2.845", "O 1.738 1.367 1.308", "Si 1.396 2.374 0.054", "O 1.453 3.915 0.599", "O 2.565 2.300 -1.078", "O -0.049 1.999 -0.553", "Si -1.136 0.789 -0.962", "O -0.620 0.943 -2.649", "O -2.716 1.108 -1.444", "O -0.613 -0.796 -0.838", "Si 0.628 -1.810 -0.635", "O 1.499 -2.042 -1.993", "O 0.111 -3.285 -0.176", "O 1.608 -1.166 0.527", "O -1.687 0.666 0.777", "O -3.366 -1.412 1.241", "O -1.222 -2.888 2.159", "O 1.926 0.468 -2.972", "H -0.694 0.080 1.932", "H 2.806 -0.137 3.667", "H 0.938 4.144 1.386", "H 2.435 1.642 -1.809", "H -1.139 0.390 -3.250", "H -3.362 1.032 -0.727", "H 1.769 -1.211 -2.457", "H -0.395 -3.276 0.680", "H -2.007 1.508 1.131", "H -3.693 -1.703 0.377", "H -2.797 -0.620 1.046", "H -0.715 -2.121 2.493", "H -2.057 -2.469 1.836", "H 2.241 0.626 -3.874", "H 0.938 0.683 -2.968"], "saddle 2": ["O 0.247 0.887 3.005", "Si 1.267 -0.128 2.257", "O 2.272 -0.637 3.444", "O 0.473 -1.388 1.604", "Si -0.453 -2.034 0.424", "O -1.817 -2.646 1.079", "O 0.347 -3.263 -0.286", "O -0.835 -0.899 -0.650", "Si -1.004 0.428 -1.572", "O -2.695 0.309 -1.691", "O -0.947 1.897 -0.810", "O 1.269 0.447 -1.478", "Si 2.189 1.198 -0.430", "O 3.802 1.176 -0.775", "O 1.624 2.764 -0.368", "O 2.147 0.599 1.096", "O -0.633 0.347 -3.178", "O -3.595 -0.589 0.749", "O 1.983 -2.045 -2.036", "O -2.008 1.529 1.757", "H -0.622 1.105 2.558", "H 3.065 -1.133 3.193", "H -2.581 -2.018 1.045", "H 1.032 -2.947 -0.939", "H -3.147 1.050 -2.116", "H -0.083 2.345 -0.683", "H 4.066 1.449 -1.666", "H 1.889 3.334 0.369", "H 0.327 0.420 -3.304", "H -3.411 -0.279 -0.174", "H -4.559 -0.626 0.835", "H 2.934 -2.112 -1.863", "H 1.745 -1.087 -1.841", "H -2.618 0.780 1.580", "H -1.672 1.770 0.865"], "the products' complex": ["O -0.695 0.764 2.996", "Si 0.233 -0.158 2.030", "O 0.963 -1.252 2.989", "O -0.691 -0.881 0.909", "Si -1.567 -1.561 -0.263", "O -2.952 -2.222 0.305", "O -0.691 -2.712 -1.005", "O -2.072 -0.407 -1.292", "Si -1.699 0.986 -2.054", "O -1.583 2.191 -0.940", "O -2.987 1.255 -3.026", "O 1.707 0.503 -1.418", "Si 1.884 1.409 -0.136", "O 3.464 1.823 0.106", "O 0.978 2.800 -0.352", "O 1.368 0.725 1.266", "O -0.332 0.864 -2.915", "O 1.894 -2.056 -1.084", "O -2.661 1.958 1.599", "O 2.691 -2.664 1.470", "H -1.443 1.237 2.538", "H 1.626 -1.825 2.517", "H -2.890 -3.002 0.875", "H 0.289 -2.539 -1.085", "H -0.669 2.513 -0.726", "H -3.015 2.077 -3.538", "H 3.717 2.155 0.980", "H 1.025 3.478 0.340", "H 0.522 0.721 -2.363", "H 1.862 -1.049 -1.240", "H 2.438 -2.424 -1.796", "H -2.328 2.032 0.674", "H -3.422 1.359 1.543", "H 2.434 -2.474 0.531", "H 2.600 -3.624 1.566"]}, "run_times": ["search by a learned potential (OrbMol-v2) plus a model of solvation (35 atoms): 1,099 s on 32 vCPUs (AMD EPYC).", "convergence of saddles, with the descents to their ends, by B3LYP-D4 in C-PCM water, in PySCF, 2 runs (35 atoms): 1,465 to 1,675 s each on 16 vCPUs (AMD EPYC).", "relaxation of the lowest candidates by B3LYP-D4 in C-PCM water, in PySCF, 5 runs (24 to 35 atoms): 396 to 1,174 s each on 16 vCPUs (AMD EPYC, Intel Xeon).", "vibrations by B3LYP-D4 in C-PCM water, in PySCF, 12 runs (24 to 35 atoms): 601 to 1,484 s each on 32 vCPUs (AMD EPYC, Intel Xeon).", "search by a learned potential (OrbMol-v2) plus a model of solvation, 3 runs (11 to 27 atoms): 298 to 492 s each on 16 vCPUs (AMD EPYC, Intel Xeon).", "relaxation of the lowest candidates by B3LYP-D4 in C-PCM water, in PySCF, 2 runs (3 to 11 atoms): 17 to 108 s each on 4 vCPUs (AMD EPYC).", "vibrations by B3LYP-D4 in C-PCM water, in PySCF, 2 runs (3 to 11 atoms): 7 to 101 s each on 4 vCPUs (AMD EPYC).", "search by a learned potential (OrbMol-v2) plus a model of solvation (3 atoms): 10 s on 4 vCPUs (AMD EPYC).", "def2-TZVPD single points in PySCF, in four functionals in SMD water, and in ωB97M-V also in C-PCM and a vacuum, 5 runs (35 atoms): 932 to 1,381 s each on 16 vCPUs (AMD EPYC).", "def2-TZVPD single points in PySCF, in four functionals in SMD water, and in ωB97M-V also in C-PCM and a vacuum, 2 runs (24 to 27 atoms): 772 to 920 s each on 8 vCPUs (AMD EPYC).", "def2-TZVPD single points in PySCF, in four functionals in SMD water, and in ωB97M-V also in C-PCM and a vacuum, 2 runs (3 to 11 atoms): 18 to 74 s each on 4 vCPUs (AMD EPYC)."]}